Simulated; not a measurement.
{"formula": "Sr6P3N", "space_group": "R-3", "property": "Seebeck coefficient against doping and temperature", "of": {"carriers": "holes"}, "method": {"name": "Boltzmann equation at a constant relaxation time, on r²SCAN's bands with spin–orbit coupling and without rVV10", "program": "The DFT code and BoltzTraP2 26.3.1", "known_error": "In our only tests with gaps over 1 eV in r²SCAN, on three oxides and TiCoSb, whose gaps reach 2.2 eV, it fell short of all 14 measured coefficients, typically by a third. Our checks add no k-points between the lines that a note describes, so a value can occasionally be off by several times what they show, above all where many bands cross near an edge, as in a supercell."}, "notes": ["Each mass is that of one parabolic band with as many holes and the same conductivity or Seebeck coefficient. Those are of the holes alone, and count the undoped crystal's own among them.", "The values without an axis are for grains of all orientations side by side.", "While one sign of carrier conducts, the coefficient depends on how the relaxation time changes with energy, and not on its length. The second set of values has scattering in proportion to the density of states, which in doped crystals missed measurements by more, nearly always falling short, and sometimes had the wrong sign.", "The highest power factor is sought among the dopings of 10¹⁷ to 10²¹ per cm³ that give the coefficient the carriers' own sign, and leave the Fermi level within 0.5 eV of the gap.", "Doping only moves the Fermi level in the static crystal's bands, which is crude at 10²¹ per cm³. Phonon drag and polarons are left out, and whether the crystal can be so doped or so heated isn't calculated.", "The remaining notes are on the crystal's structure and ground state.", "The gap in r²SCAN+rVV10 is typically 20 to 30% too narrow, by our tests."], "caution": "Some of these results are doubtful; see the notes after them.", "structure": {"cell": {"a": 12.554, "c": 13.721}, "sites": [["Sr", "18f", 0.0308, 0.1982, 0.4008], ["Sr", "18f", 0.0307, 0.186, 0.8943], ["P", "18f", 0.0477, 0.2708, 0.1898], ["N", "3a", 0, 0, 0], ["N", "3b", 0, 0, 0.5]], "relaxed_in": "r²SCAN+rVV10", "starting_structure": "a calculated one from the Open Quantum Materials Database"}, "values": {"net_doping_per_cm3": [1e+18, 1e+19, 1e+20, 1e+21], "seebeck_coefficient_microvolt_per_K": {"300 K": [682, 483, 284, 78], "600 K": [728, 529, 330, 130], "900 K": [167, 563, 374, 180]}, "seebeck_coefficient_with_scattering_by_density_of_states_microvolt_per_K": {"300 K": [658, 460, 264, 82], "600 K": [706, 521, 322, 123], "900 K": [-767, 96, 351, 160]}, "seebeck_coefficient_by_axis_microvolt_per_K": {"a": {"300 K": [685, 486, 287, 78], "600 K": [724, 526, 327, 123], "900 K": [238, 556, 366, 169]}, "c": {"300 K": [667, 469, 271, 75], "600 K": [743, 545, 348, 160], "900 K": [-40, 587, 406, 218]}}, "conductivity_over_relaxation_time_1e18_per_ohm_m_s": {"300 K": [0.0042, 0.042, 0.4, 2.8], "600 K": [0.0023, 0.023, 0.22, 1.7], "900 K": [0.0025, 0.016, 0.15, 1.3]}, "conductivity_over_relaxation_time_by_axis_1e18_per_ohm_m_s": {"a": {"300 K": [0.0052, 0.051, 0.5, 3.5], "600 K": [0.0028, 0.028, 0.27, 2.1], "900 K": [0.0028, 0.019, 0.18, 1.5]}, "c": {"300 K": [0.0022, 0.022, 0.21, 1.3], "600 K": [0.0012, 0.012, 0.12, 0.97], "900 K": [0.0019, 0.0095, 0.093, 0.84]}}, "undoped_seebeck_coefficient_microvolt_per_K": {"600 K": -934, "900 K": -638}, "undoped_seebeck_coefficient_with_scattering_by_density_of_states_microvolt_per_K": {"600 K": -934, "900 K": -608}, "undoped_seebeck_coefficient_by_axis_microvolt_per_K": {"a": {"600 K": -919, "900 K": -629}, "c": {"600 K": -962, "900 K": -654}}, "undoped_conductivity_over_relaxation_time_1e18_per_ohm_m_s": {"600 K": 0.00013, "900 K": 0.0091}, "undoped_conductivity_over_relaxation_time_by_axis_1e18_per_ohm_m_s": {"a": {"600 K": 0.00012, "900 K": 0.0089}, "c": {"600 K": 0.00013, "900 K": 0.0094}}, "undoped_carriers_of_each_sign_per_cm3": {"600 K": 1300000000000000.0, "900 K": 1e+17}, "fermi_level_below_the_valence_band_top_eV": {"300 K": [-0.16, -0.1, -0.04, 0.03], "600 K": [-0.37, -0.25, -0.13, 0.0], "900 K": [-0.59, -0.41, -0.23, -0.04]}, "conductivity_mass_in_electron_masses": {"300 K": [6.7, 6.8, 7.0, 10], "600 K": [12, 12, 13, 16], "900 K": [18, 18, 18, 21]}, "seebeck_mass_in_electron_masses": {"300 K": [4.3, 4.3, 4.2, 2.7], "600 K": [3.1, 3.1, 3.0, 2.5], "900 K": [2.9, 2.9, 2.8, 2.7]}, "highest_power_factor_over_relaxation_time_1e10_W_per_m_K2_s": {"300 K": 4.0, "600 K": 3.6, "900 K": 4.3}, "doping_at_that_power_factor_per_cm3": {"300 K": 3e+20, "600 K": 4e+20, "900 K": 9e+20}, "seebeck_coefficient_at_that_power_factor_microvolt_per_K": {"300 K": 197, "600 K": 200, "900 K": 192}, "gap_of_these_bands_eV": 1.18}, "ground_state": {"method": "r²SCAN+rVV10", "program": "dft", "energy_above_hull_meV_per_atom": 55, "magnetic_order": "none"}, "notes_on_the_results": {"notes": ["The undoped crystal's own electrons and holes change the coefficient by 10 μV/K or more up to 10¹⁸ per cm³ at 900 K, and the second set's often at heavier doping and lower temperature too. Those values hang on the gap, and on giving electrons and holes the same relaxation time. r²SCAN usually makes a gap too narrow.", "The holes are so heavy that they may hop rather than move in bands, which the calculation assumes.", "The bands have a gap of 1.18 eV, against a gap of 1.18 eV without spin–orbit coupling.", "Within 0.3 eV of their top, the valence bands have maxima at the zone-boundary point k = (0.5, 0.5, 0) (3 valleys), at a point near k = (0.81, −0.67, 0.04) (6 valleys, 0.14 eV lower) and at a point near k = (0, 0, 1) (2 valleys, 0.17 eV lower). Here k is in the reciprocal axes of the conventional cell. Valleys with a barrier of under 15 meV between them count as one. Where two bands cross, the interpolation can make the crossing look like a valley.", "The sums count the calculated bands' states within 1.2 eV of the band edges, with BoltzTraP2's limit on the Fermi function's argument (fd._FD_XMAX) set to 60. For the second set, our script finds the mean squared velocity at each energy in bins of 0.005 meV, on up to eight randomly shifted k-meshes.", "BoltzTraP2 interpolated the bands from 1,169 k-points that symmetry leaves distinct, and misses further points near the edges by about 1 meV. The crystal's lattice planes lie up to 8.5 Å apart, so each k-point near a band edge was put on a line of 16 across the zone, at right angles to those planes. As a check, the sums were repeated with lines of half as many, with other random shifts. That changes the given tables of Seebeck coefficients and conductivities by 3% or less, with a coefficient's size taken as at least 86 μV/K and at most 500.", "The undoped values hang on the gap, and the coefficient above all on the assumption that electrons and holes have the same relaxation time. At 600 K they hold only for a perfect crystal, since a real one's defects can outnumber so few carriers. At 300 K so few carriers cross the gap that they aren't given."]}, "run_times": {"this_property": ["r²SCAN single point (20 atoms, 3×3×3 k-mesh): 17 s on 4 vCPUs (AMD EPYC).", "r²SCAN single point (20 atoms, 81 k-points): 8 s on 16 vCPUs (AMD EPYC).", "r²SCAN single point with band energies, 2 runs (20 atoms, 3×3×3 k-mesh): 13 s (bands at 40 k-points) and 14 s (bands at 31 k-points) on 16 vCPUs (AMD EPYC).", "r²SCAN+SOC single point with band energies, 3 runs (20 atoms, 3×3×3 k-mesh): from 15 s (bands at 15 k-points) to 2.0 min (bands at 69 k-points) on 16 vCPUs, summing to 2.7 min.", "r²SCAN+SOC single point with band energies, 5 runs (20 atoms, 3×3×3 k-mesh, bands at 220 k-points): 3.7 to 5.1 min each on 16 vCPUs (Intel Xeon), summing to 21 min.", "BoltzTraP2, band interpolation and Boltzmann transport, 2 runs (20 atoms, 23 bands): 17 s (573 irreducible k-points) and 25 s (1,169 irreducible k-points) on 4 vCPUs (AMD EPYC).", "BoltzTraP2, band interpolation and search for valleys (20 atoms, 23 bands, 75 irreducible k-points): 2 s on 4 vCPUs (Intel Xeon).", "Together these used 6.6 vCPU-hours."]}}